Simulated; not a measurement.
{"formula": "MnV2O4", "space_group": "P2_1/c", "property": "magnetic ground state among collinear orders", "method": {"name": "r²SCAN+U (U = 1.7 eV on Mn and 1 eV on V)", "program": "dft", "known_error": "On oxides and halides with a U in our tests, it told rightly whether a magnet has a net moment or is an antiferromagnet in 158 of 184, missed measured ordered moments by 0.3 μB on average, and gave an order to 10 of 11 that really have none. Its competing phases and elements may have used any of our builds. Put on one zero, their energies agreed within 0.13 meV per atom in nine of ten, but about one magnetic run in fifty ended in another state."}, "notes": ["The moments are spins alone, and a site's is that within a sphere whose radius is about 0.4 of its atom's shortest bond.", "A label such as V1 counts that element's sites, in the structure's order.", "In our tests on oxides, the gap in r²SCAN with a U missed measured ones by 0.5 eV on average, and was about as often too wide as too narrow.", "With a U, an order of the d orbitals can distort a crystal far more than it really does."], "caution": "Some of these results are doubtful; see the notes after them.", "values": {"magnetic_order": "antiferromagnetic", "kind_of_order_is_decided_in_this_method": true, "net_moment_μB_per_formula_unit": 0.0, "site_moments_μB": {"Mn": [4.28, -4.28], "V1": [1.48, -1.48], "V2": [1.47, -1.47], "O1": [0.06, -0.06]}, "list_of_orders": [{"order": "the ground state's order (spins opposed in all of the Mn–V1 pairs at 2.91 Å, all of the Mn–Mn pairs at 2.96 Å, all of the Mn–V1 pairs at 2.96 Å, half of the V1–V2 pairs at 3.56 Å, none of the Mn–V1 pairs at 4.15 Å, none at 4.19 Å, none of the V1–V2 pairs at 5.33 Å and all at 5.38 Å)", "energy_meV_per_magnetic_atom": -47}, {"order": "spins opposed in all of the Mn–V1 pairs at 2.91 Å, all of the Mn–Mn pairs at 2.96 Å, all of the Mn–V1 pairs at 2.96 Å, half of the V1–V2 pairs at 3.56 Å, none of the Mn–V1 pairs at 4.15 Å, none at 4.19 Å, none of the V1–V2 pairs at 5.33 Å and none at 5.38 Å", "energy_meV_per_magnetic_atom": -47}, {"order": "spins opposed in all of the Mn–V1 pairs at 2.91 Å, all of the Mn–Mn pairs at 2.96 Å, none of the Mn–V1 pairs at 2.96 Å, half of the V1–V2 pairs at 3.56 Å, none of the Mn–V1 pairs at 4.15 Å, all at 4.19 Å, none of the V1–V2 pairs at 5.33 Å and all at 5.38 Å", "energy_meV_per_magnetic_atom": -43}, {"order": "spins opposed in none of the Mn–V1 pairs at 2.91 Å, all of the Mn–Mn pairs at 2.96 Å, none of the Mn–V1 pairs at 2.96 Å, half of the V1–V2 pairs at 3.56 Å, all of the Mn–V1 pairs at 4.15 Å, all at 4.19 Å, none of the V1–V2 pairs at 5.33 Å and all at 5.38 Å", "energy_meV_per_magnetic_atom": -26}, {"order": "parallel spins", "energy_meV_per_magnetic_atom": 0}]}, "measured": ["Measured on MnV2O4 (spinel, Fd-3m): saturation moment per atom 0.3 μB (4.2 K).", "Measured on MnV2O4 (spinel, Fd-3m): saturation moment per atom 0.3 μB."], "structure": {"cell": {"a": 2.944, "b": 9.126, "c": 10.82, "beta": 104.11}, "sites": [["Mn", "4e", 0.1141, 0.2469, 0.3505], ["V", "4e", 0.1471, 0.5625, 0.3831], ["V", "4e", 0.3547, 0.0887, 0.6035], ["O", "4e", 0.0233, 0.5348, 0.7807], ["O", "4e", 0.2941, 0.6185, 0.0342], ["O", "4e", 0.3049, 0.5899, 0.5706], ["O", "4e", 0.4239, 0.2056, 0.1713]], "relaxed_in": "r²SCAN+U (U = 1.7 eV on Mn and 1 eV on V)", "starting_structure": "a calculated one from the Materials Project"}, "ground_state": {"method": "r²SCAN+U", "program": "dft", "energy_above_hull_meV_per_atom": 67}, "notes_on_the_results": {"notes": ["By their coarse meshes of k-points, the list's energies can be several meV off.", "The crystal's relaxation began in space group Pnma with 28 atoms in the primitive cell, and didn't keep that symmetry.", "The crystal lies 67 meV per atom above another structure of this formula, one from the Materials Project in space group I4_1/a.", "Spins are opposed in all of the Mn–V1 pairs at 2.90 Å and in all of the Mn–Mn pairs at 2.94 Å. The pairs that O bridges at over 140° are Mn–O–V at 4.12 to 4.25 Å (145 to 156°), all parallel.", "This is the lowest state found from 75 collinear starts. The list's distances and energies, per Mn or V atom, are from rougher runs with fewer k-points, on the structure relaxed from parallel spins. With the two compared states relaxed and with the full k-points, this state lies 63 meV per Mn or V atom below parallel spins. Started afresh on this state's own structure, with no atom moved, parallel spins lie 73 meV per Mn or V atom above it. The list leaves out further states, from −43 up.", "The electrons with a U may settle in several states, and this is the lowest that a search found in this cell. The orbitals with a U have less symmetry than the starting structure, and the atoms were free to follow."]}}